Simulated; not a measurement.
{"material": "amorphous Si₄₀Al₃₁Hf₂₉ oxynitride with 39% N", "nominal_atomic_percent": {"Al": 12.19, "Hf": 11.4, "N": 23.67, "O": 37.02, "Si": 15.72}, "how_its_cells_were_made": "The learned potential PET-MAD-S 1.6 cooled 6 melts of about 100 atoms (starting temperature 3900 to 4400 K) at 86 to 97 K/ps, with its pressure corrected to DFT's, to 45% of their starting temperature, and then to 300 K in a few ps. VASP, in r²SCAN+rVV10 without spin, then relaxed each glass's atoms and volume at 0 K. Springs kept the hot anions from pairing. So fast a quench leaves more disorder than a real glass has, and the composition may really crystallise or unmix.", "cell": "Number 3 of 6. One cell's values scatter about the glass's.", "atoms_in_the_cell": {"Al": 13, "Hf": 11, "N": 23, "O": 37, "Si": 15}, "structure": {"method": "A learned potential's quench, last relaxed in r²SCAN+rVV10 by our DFT code.", "cubic_cell_side_angstrom": 10.392, "positions_angstrom": {"Al": [[8.18, 6.46, 9.09], [4.17, 9.99, 6.36], [3.36, 9.82, 3.43], [2.76, 1.71, 1.94], [4.13, 2.48, 4.89], [4.86, 5.43, 2.93], [5.86, 8.86, 8.46], [5.4, 8.62, 1.06], [2.76, 7.58, 8.08], [3.81, 2.01, 7.91], [0.89, 9.62, 7.25], [5.23, 5.53, 0.02], [5.95, 4.03, 8.02]], "Hf": [[0.69, 2.91, 9.34], [1.57, 2.29, 6.32], [6.87, 1.43, 6.77], [5.77, 1.18, 9.95], [0.37, 10.34, 1.3], [10.34, 4.04, 3.78], [0.25, 8.15, 4.07], [5.75, 2.58, 2.45], [0.49, 6.18, 6.77], [2.57, 7.77, 1.03], [7.98, 8.75, 6.38]], "N": [[3.42, 1.28, 6.24], [9.37, 3.59, 10.32], [0.43, 5.17, 2.0], [5.96, 6.91, 3.39], [1.03, 6.22, 4.62], [3.92, 6.33, 4.83], [6.31, 7.39, 6.16], [3.01, 5.9, 2.34], [5.55, 2.34, 8.32], [0.28, 2.17, 4.64], [5.9, 10.04, 7.07], [0.69, 9.81, 5.41], [9.4, 9.11, 0.14], [8.67, 3.79, 2.42], [0.66, 8.11, 1.84], [8.86, 6.32, 0.39], [5.14, 4.96, 6.72], [7.59, 8.16, 8.55], [8.39, 0.54, 5.47], [1.6, 1.48, 0.37], [2.64, 5.9, 7.26], [1.22, 0.87, 8.18], [2.77, 3.74, 5.47]], "O": [[6.94, 1.03, 2.99], [2.15, 4.25, 0.1], [9.31, 1.25, 1.3], [4.72, 7.48, 8.23], [6.53, 5.64, 8.84], [3.97, 9.1, 1.91], [7.64, 0.51, 9.16], [8.85, 7.49, 2.77], [4.82, 7.09, 0.55], [2.04, 9.36, 10.18], [9.4, 7.57, 5.68], [9.0, 5.58, 7.77], [4.46, 1.87, 1.08], [1.92, 0.23, 2.66], [7.55, 3.48, 7.26], [9.54, 4.61, 5.6], [10.1, 2.94, 7.46], [7.33, 8.99, 4.22], [3.75, 0.78, 9.17], [2.54, 3.24, 8.2], [5.84, 2.11, 5.35], [4.23, 4.77, 9.24], [4.51, 9.08, 4.77], [6.97, 8.78, 1.7], [6.98, 2.39, 0.73], [5.48, 9.56, 10.01], [9.49, 10.22, 3.37], [2.11, 3.27, 2.55], [9.4, 9.66, 7.72], [0.9, 7.85, 7.73], [4.0, 1.3, 3.44], [2.91, 9.13, 7.26], [2.49, 6.71, 9.68], [0.86, 4.95, 8.58], [5.59, 4.62, 1.47], [4.86, 3.83, 3.72], [2.37, 8.23, 3.71]], "Si": [[5.21, 7.5, 4.83], [7.87, 0.13, 3.88], [3.57, 5.11, 6.06], [2.19, 0.46, 9.52], [7.26, 7.87, 2.97], [2.55, 5.03, 8.91], [2.52, 6.58, 3.89], [9.54, 7.72, 1.12], [9.01, 4.09, 7.05], [1.97, 4.64, 1.68], [9.42, 4.86, 1.12], [10.08, 0.62, 4.83], [8.56, 9.53, 9.14], [8.57, 2.63, 1.11], [5.64, 6.42, 7.36]]}}, "density": {"method": "The volume that VASP's r²SCAN+rVV10 gave after the learned potential's quench.", "known_error": "It was 4% from the measured density (root mean square) in 45 oxide glasses and dense films.", "g_per_cm3": 5.4}, "thermal_conductivity": {"method": "Calculated by the harmonic theory of Allen and Feldman, in r²SCAN+rVV10 without spin, by our plane-wave PAW DFT code. That relaxed the cell's atoms again at its volume, to 0.003 eV/Å, and found its force constants by perturbation theory, at 500 eV and Γ. They were interpolated to 4×4×4 wavevectors, with the long-ranged forces of the Born charges. A mode's diffusivity sums its couplings to the others by the heat flux, and we gave that sum's delta function a Gaussian's standard deviation of 1.5 meV, which is four spacings of the lower half of the modes. The modes have Bose–Einstein statistics, and the structure is frozen at every temperature. Anharmonicity, the long free paths of sound waves, any electrons' heat and a film's interfaces are left out.", "known_error": "It usually reads low, and it failed its check on films. For about 55 bulk oxide glasses at room temperature, it gave a median 0.8 of the measured value, and 0.65 to 1.1 for eight in ten. About a quarter of those were measured as diffusivities, which we multiplied by our own heat capacities. For 19 oxide and nitride films the median was 0.8 too, but that range was 0.5 to 1.6, and it predicted the changes between one laboratory's films no better than assuming none. In–Zn and In–Ga–Zn oxides read 0.45 to 0.75, and no oxide of Hf or Zr could be checked. Other temperatures are nearly unchecked, and the cold values can be much lower still, as Si₃N₄'s was at 100 K.", "at_300_k_w_per_m_k": 0.865, "along_x_y_and_z_at_300_k_w_per_m_k": [0.774, 0.907, 0.915], "by_temperature_w_per_m_k": {"100 K": 0.341, "150 K": 0.526, "200 K": 0.672, "250 K": 0.782, "300 K": 0.865, "400 K": 0.976, "500 K": 1.04, "600 K": 1.08}}, "dielectric_response": {"method": "Perturbation theory in r²SCAN+rVV10 by our DFT code, on a shifted 2×2×2 mesh, with the ions' part from the harmonic modes at Γ. One soft mode can dominate that part in a cell.", "known_error": "These weren't themselves checked against measurements. In 356 oxide cells both constants were a median 2% above those of a method in VASP, whose static constant erred by about 25% against measured oxides. That one was 1.6 to 1.8 times too high for five of nine films with much La or Zr, and only 0.4 to 0.6 of the four highest measured constants, those of Nb₂O₅, SrTa₂O₆, LaLuO₃ and a bismuth borate.", "electronic_dielectric_constant": 3.99, "static_dielectric_constant": 12.4, "mean_born_charges_e": {"Al": 2.92, "Hf": 4.57, "N": -2.54, "O": -2.15, "Si": 3.3}}, "run_times": ["r²SCAN+rVV10 relaxation, perturbation theory with a field and Allen–Feldman sums in our DFT code (99 atoms): 437 s on 16 vCPUs (AMD EPYC)."]}